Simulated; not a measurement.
{"formula": "SrNi2As2", "space_group": "P4/nmm", "property": "relaxed structure and formation energy", "method": {"name": "r²SCAN", "program": "dft", "known_error": "On compounds other than oxides and halides in our tests, it missed measured formation enthalpies by 0.06 eV per atom and volumes by 1.6% on average. Its competing phases and elements may have used any of our builds. Put on one zero, their energies agreed within 0.13 meV per atom in nine of ten, but about one magnetic run in fifty ended in another state."}, "notes": ["A learned potential took the relaxation's first steps, and DFT finished it. No distortion of lower symmetry was looked for, except any that an order of spins or orbitals brings, so the crystal may be unstable against one.", "The hull is built from a list of measured and predicted phases of these elements, in the same method. Most of those were relaxed by a learned potential and then loosely by DFT, which in a few left the potential's cell as it was.", "In our tests the cohesive energies of 22 transition metals missed by 0.4 eV per atom on average, and a compound carries its elements' errors in proportion.", "The states at the Fermi level are averaged over about 0.1 eV.", "A label such as Ni1 counts that element's sites, in the structure's order."], "structure": {"origin_choice": 2, "cell": {"a": 4.228, "c": 9.621}, "sites": [["Sr", "2c", 0.25, 0.25, 0.2489], ["Ni", "2a", 0.75, 0.25, 0], ["Ni", "2c", 0.25, 0.25, 0.6167], ["As", "2b", 0.75, 0.25, 0.5], ["As", "2c", 0.25, 0.25, 0.8735]], "relaxed_in": "r²SCAN", "before_relaxation": {"source": "a calculated one from the Alexandria database", "space_group": "P4/nmm", "origin_choice": 2, "cell": {"a": 4.265, "c": 9.683}, "sites": [["Sr", "2c", 0.25, 0.25, 0.2481], ["Ni", "2a", 0.75, 0.25, 0], ["Ni", "2c", 0.25, 0.25, 0.6189], ["As", "2b", 0.75, 0.25, 0.5], ["As", "2c", 0.25, 0.25, 0.873]]}}, "values": {"formation_energy_eV_per_atom": -0.703, "energy_above_hull_meV_per_atom": 27, "cohesive_energy_eV_per_atom": 4.07, "band_gap_eV": 0.0, "states_at_fermi_level_per_eV_per_atom": 0.65, "unenhanced_sommerfeld_coefficient_mJ_per_K2_per_mol_of_atoms": 1.52, "density_g_per_cm3": 6.85, "volume_Å3_per_atom": 17.2, "magnetic_order": "none", "dimensions_of_bonding": 3, "is_polar": false, "nearest_neighbours_Å": {"Ni–As": 2.39, "Sr–Ni": 3.19}, "neighbours": {"Sr": "8 Ni (4 at 3.19 and 4 at 3.26 Å) and 8 As at 3.21 Å [1 more As at 3.61 Å]", "Ni1": "4 As at 2.44 Å, 4 Ni at 2.99 Å and 4 Sr at 3.19 Å [NiAs₄ tetrahedron, angles 104 to 120°]", "Ni2": "5 As (4 at 2.39 and 1 at 2.47 Å) and 4 Sr at 3.26 Å [distorted NiAs₅ square pyramid]", "As1": "4 Ni at 2.39 Å and 4 Sr at 3.21 Å", "As2": "5 Ni (4 at 2.44 and 1 at 2.47 Å) and 4 Sr at 3.21 Å"}, "lowest_mixture_of_other_formulas": [{"formula": "SrNi5As3", "space_group": "Cmcm", "share_of_atoms": 0.72, "formation_energy_eV_per_atom": -0.551, "structure_is_from": "the Materials Project"}, {"formula": "Sr3As4", "space_group": "Fdd2", "share_of_atoms": 0.28, "formation_energy_eV_per_atom": -1.151, "structure_is_from": "the Materials Project"}], "energy_above_that_mixture_meV_per_atom": 17}, "measured": ["Measured on SrNi2As2 (I4/mmm): Sommerfeld coefficient 1.74 mJ/(K² mol of atoms) (from 0.7 to 3 K, from the heat capacity, on a single crystal).", "Measured on SrNi2As2 (I4/mmm): band gap 0 eV (a metal, no gap)."], "notes_on_the_results": {"notes": ["Through its 8 As, Sr shares faces with 4 Sr and 5 Ni, edges with 4 Sr and 4 Ni, and corners with 4 Sr and 12 Ni. Through its 4 As, Ni1 shares edges with 4 Sr and 4 Ni, and corners with 8 Sr and 8 Ni (Ni–As–Ni 120°). Through its 5 As, Ni2 shares faces with 5 Sr, edges with 4 Ni, and corners with 4 Sr and 8 Ni (Ni–As–Ni 120 to 124°).", "The formation energy is relative to fcc Sr (ferromagnetic in r²SCAN, unlike the real metal; the moments lower that metal by about 8 meV per Sr atom), ferromagnetic fcc Ni and black As (not its usual form).", "The crystal lies 27 meV per atom above another structure of this formula, one from the Materials Project in space group I4/mmm. That structure has a formation energy of −0.729 eV per atom and 18.2 Å³ per atom, and is listed with 5 atoms in its primitive cell. On its own mesh of k-points, that structure's gap is zero in r²SCAN.", "No lower state came from starting with parallel or opposed spins."]}, "run_times": {"relaxation_and_ground_state": ["The learned potential PET-OMat, first guess at the structure, which DFT may not use (10 atoms): 9 s on 4 vCPUs (AMD EPYC).", "r²SCAN single point, 10 runs: from 10 s (10 atoms, 196 k-points, light settings) to 33 s (20 atoms, 98 k-points, spin-polarised, light settings) on 4 vCPUs (Intel Xeon), summing to 3.1 min.", "r²SCAN single point, 2 runs (20 atoms, spin-polarised, light settings): 14 s (108 k-points) and 24 s (100 k-points) on 16 vCPUs.", "r²SCAN relaxation, 2 runs (10 atoms): 11 s (256 k-points, 5 steps) and 15 s (576 k-points, 4 steps) on 16 vCPUs (Intel Xeon).", "r²SCAN single point with band energies (10 atoms, 256 k-points, bands at 144 k-points): 17 s on 16 vCPUs (Intel Xeon).", "Together these used 35 vCPU-minutes."]}}